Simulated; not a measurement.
{"formula": "Ce3Si6N11", "space_group": "P4bm", "property": "Bader charges", "method": {"name": "r²SCAN, with Bader's analysis of the density", "program": "our DFT code", "known_error": "In our tests on over 100 crystals, our DFT code's and VASP's mean charges of an element differed by 0.01 e in the median, and by about 0.3 e at most, in perchlorates, where our DFT code's match a calculation with all the electrons."}, "notes": ["Sites are numbered by element in the order of the structure's list, and are given only where an element's atoms differ by 0.05 e or more.", "A Bader charge is not an oxidation state: in a salt it's usually smaller, and in an alloy it also counts how the atoms share the space.", "Our own script averages the atoms' charges, and gives any maximum of the density on a bond between two like atoms of a non-metal or metalloid to those atoms.", "The remaining notes are on the crystal's structure and ground state.", "r²SCAN leaves the 4f electron of trivalent Ce at the Fermi level, which can make an insulator a metal. A partly filled 4f shell has several states in r²SCAN, and a calculation can end in one that is up to 0.1 eV per atom above the lowest.", "Beside the open 4f shell of trivalent Ce, Eu or Yb, the gap in r²SCAN usually opens at the 4f levels, and was 4 to 8 times too narrow in our tests on five oxides.", "r²SCAN can choose the wrong magnetic order, or give one to a crystal that really has none."], "caution": "The crystal's structure or ground state is in some doubt; see the notes after the results.", "values": {"mean_charges_e": {"Ce": 1.98, "Si": 3.18, "N": -2.28}, "charges_of_unlike_sites_e": {"N1": -2.3, "N2": -2.37, "N3": -2.26, "N4": -2.24}, "mean_basin_volumes_Å3": {"Ce": 18.2, "Si": 3.2, "N": 16.0}}, "structure": {"cell": {"a": 10.133, "c": 4.853}, "sites": [["Ce", "2a", 0, 0, 0], ["Ce", "4c", 0.1805, 0.6805, 0.0052], ["Si", "4c", 0.3827, 0.8827, 0.0469], ["Si", "8d", 0.0787, 0.2093, 0.5357], ["N", "2b", 0.5, 0, 0.0719], ["N", "4c", 0.3465, 0.8465, 0.7], ["N", "8d", 0.0749, 0.2312, 0.1832], ["N", "8d", 0.0797, 0.8215, 0.6457]], "relaxed_in": "r²SCAN", "starting_structure": "a calculated one from the Materials Project"}, "ground_state": {"method": "r²SCAN", "program": "our DFT code", "energy_above_hull_meV_per_atom": 0, "magnetic_order": "ferromagnetic", "kind_of_order_is_decided_in_this_method": false}, "notes_on_the_results": {"notes": ["The remaining notes are on the crystal's structure and ground state.", "A distortion to a lower symmetry shifts atoms by up to 0.01 Å, which is averaged out in the structure that is given."]}, "run_times": {"this_property": ["Our DFT code, r²SCAN single point with Bader charges (40 atoms, 72 k-points, spin-polarised): 12 min on 16 vCPUs (Intel Xeon)."]}}